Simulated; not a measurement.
{"formula": "Cs2NpBr4F2", "space_group": "C2/m", "property": "magnetic ordering temperature, exchange couplings and magnons", "method": {"name": "r²SCAN+U (U = 1 eV on Np) fit to collinear orders' energies, with a classical Monte Carlo", "program": "The DFT code and UppASD 6.0.2", "known_error": "Our tests had too few crystals with such spins to give its error."}, "notes": ["These values belong to the calculated collinear order, which may well not be the real one, and another order would have others.", "The couplings are from the energies of collinear orders, with the relaxed crystal held. 14 runs were made, in cells of up to 36 atoms. The k-meshes have 9 to 18 points.", "The Curie–Weiss temperature is much rougher than an ordering temperature, and can have the wrong sign where couplings compete.", "With the same couplings, quantum spins S would have mean-field and Curie–Weiss temperatures (S + 1)/S times as large as these classical ones.", "With a U the couplings and magnons may still be too strong. Classical spins order too low, which can hide that in the temperature.", "The remaining notes are on the crystal's structure and ground state.", "The ground state's moments on neptunium are the spins alone, without the orbital moments that spin–orbit coupling brings. The real moments on neptunium, and their order, may be quite different, or they may vanish.", "r²SCAN+U can choose the wrong magnetic order, or give one to a crystal that really has none."], "caution": "Some of these results are doubtful; see the notes after them.", "values": {"curie_temperature_K": null}, "structure": {"cell": {"a": 12.498, "b": 8.105, "c": 6.175, "beta": 102.4}, "sites": [["Cs", "4i", 0.3304, 0, 0.6697], ["Np", "2a", 0, 0, 0], ["Br", "8j", 0.1004, 0.2515, 0.7988], ["F", "4i", 0.1351, 0, 0.2668]], "relaxed_in": "r²SCAN+U (U = 1 eV on Np)", "starting_structure": "a calculated one from the Alexandria database"}, "ground_state": {"method": "r²SCAN+U", "program": "dft", "energy_above_hull_meV_per_atom": 30, "magnetic_order": "ferromagnetic", "kind_of_order_is_decided_in_this_method": false}, "notes_on_the_results": {"notes": ["Because of the f moments of Np, none of the figures below is given as a value.", "They are fitted to E = −Σ J e·e over pairs of unit vectors, so a positive J favours parallel spins. There are 4 couplings, out to 8.8 Å, which take in those of longer bonds. Of the couplings, 1 is too small to tell from none, and taken as none. The fit misses the energies by 0.00 meV per spin, where those energies span 0.07 meV per spin. The spins are Np 3.0 μB, by the orders' net moments. Spin–orbit coupling is left out, and the functional describes the f moments of Np badly, so what follows may be far from the truth. One of the orders lies 0.07 meV per spin below the calculated order.", "The chief couplings in meV, each with the first atom's number of such neighbours: Np–Np −0.01 (2 at 6.17 Å), 0.00 (4 at 7.45 Å), −0.03 (2 at 8.10 Å).", "All of one atom's couplings add up to: Np −0.06 meV.", "Cooled in UppASD, the model ends in a spiral or canted state, 0.06 meV per spin below this order. In that state the Np–Np pairs at 6.17 Å that are parallel in this order have a mean cosine of −1.00, and the Np–Np pairs at 8.10 Å that are parallel in this order have a mean cosine of −1.00.", "In a classical Monte Carlo (UppASD) the cooled state orders at 0.11 K, against 0.26 K in mean field. That state isn't the collinear order that was calculated. In one direction its order has next to no stiffness, since its layers or chains are hardly coupled or since couplings cancel, and a lone layer or chain of such spins never quite orders. So the Monte Carlo's figure is only an estimate: the temperature at which the order spreads across the finite sample that was simulated, or across one of its layers. Whether and where the real crystal orders would depend on its anisotropy and on quantum fluctuations, which are left out. The Curie–Weiss temperature is −0.23 K for these classical spins.", "The remaining notes are on the crystal's structure and ground state.", "The magnetic order is undecided, since the lowest states are too close to rank with confidence.", "The gap depends on the order: in r²SCAN+U and on the same k-points, another state, with opposed spins and no net moment, has a gap that is 0.18 eV wider."]}, "run_times": {"this_property": ["r²SCAN+U single point, 8 runs (spin-polarised): from 21 s (18 atoms, 18 k-points) to 2.7 min (36 atoms, 12 k-points) on 16 vCPUs, summing to 11 min.", "r²SCAN+U single point, 6 runs (18 atoms, spin-polarised): from 65 s (18 k-points) to 3.0 min (16 k-points) on 4 vCPUs (Intel Xeon), summing to 12 min.", "UppASD, classical Heisenberg Monte Carlo temperature scan with the model's ground state (1 spin and 4 couplings per cell, supercells of some thousands of spins): 89 s on 16 vCPUs (AMD EPYC).", "Together these used 4.1 vCPU-hours."]}}